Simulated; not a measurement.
{"formula": "La2Ni3AuSb4", "space_group": "P-4m2", "property": "relaxed structure and formation energy", "method": {"name": "r²SCAN", "program": "dft", "known_error": "On compounds other than oxides and halides in our tests, it missed measured formation enthalpies by 0.06 eV per atom and volumes by 1.6% on average. Its competing phases and elements may have used any of our builds. Put on one zero, their energies agreed within 0.13 meV per atom in nine of ten, but about one magnetic run in fifty ended in another state."}, "notes": ["A learned potential took the relaxation's first steps, and DFT finished it. No distortion of lower symmetry was looked for, except any that an order of spins or orbitals brings, so the crystal may be unstable against one.", "The values with spin–orbit coupling rest on a further run, with no atom moved. All the others leave it out.", "The hull is built from a list of measured and predicted phases of these elements, in the same method. Most of those were relaxed by a learned potential and then loosely by DFT, which in a few left the potential's cell as it was.", "In our tests the cohesive energies of 22 transition metals missed by 0.4 eV per atom on average, and a compound carries its elements' errors in proportion.", "The states at the Fermi level are averaged over about 0.1 eV.", "A label such as Ni1 counts that element's sites, in the structure's order.", "The formation energy is relative to double hcp La, ferromagnetic fcc Ni, fcc Au and rhombohedral Sb.", "Our list of phases has no other structure of this formula, so none was compared."], "values": {"formation_energy_eV_per_atom": -0.71, "energy_above_hull_meV_per_atom": 57, "cohesive_energy_eV_per_atom": 4.25, "band_gap_eV": 0.0, "states_at_fermi_level_per_eV_per_atom": 0.35, "unenhanced_sommerfeld_coefficient_mJ_per_K2_per_mol_of_atoms": 0.82, "density_g_per_cm3": 8.86, "volume_Å3_per_atom": 21.33, "magnetic_order": "none", "formation_energy_with_spin_orbit_eV_per_atom": -0.711, "band_gap_with_spin_orbit_eV": 0.0, "states_at_fermi_level_with_spin_orbit_per_eV_per_atom": 0.36, "dimensions_of_bonding": 3, "is_polar": false, "nearest_neighbours_Å": {"Ni–Sb": 2.5, "Au–Sb": 2.7, "La–Ni": 3.4}, "neighbours": {"La": "7 Ni (2 at 3.40, 4 at 3.54 and 1 at 3.69 Å), 2 Au at 3.40 Å and 8 Sb (4 at 3.42 and 4 at 3.43 Å) [1 more Sb at 3.92 Å]", "Ni1": "4 Sb at 2.70 Å, 4 Au at 3.25 Å and 4 La at 3.40 Å", "Ni2": "5 Sb (1 at 2.50 and 4 at 2.56 Å) and 5 La (4 at 3.54 and 1 at 3.69 Å)", "Au": "4 Sb at 2.70 Å, 4 Ni at 3.25 Å and 4 La at 3.40 Å", "Sb1 and Sb2": "4 Ni at 2.56 Å, 4 Sb at 3.25 Å and 4 La at 3.43 Å", "Sb3": "3 Ni (1 at 2.50 and 2 at 2.70 Å), 2 Au at 2.70 Å and 4 La at 3.42 Å [1 more La at 3.92 Å]"}, "shortest_distances_of_other_pairs_Å": {"Ni–Ni": 3.96}, "lowest_mixture_of_other_formulas": [{"formula": "LaNi2Sb2", "space_group": "P4/nmm", "share_of_atoms": 0.5, "formation_energy_eV_per_atom": -0.742, "structure_is_by_analogy": true}, {"formula": "La3Au3Sb4", "space_group": "I-43d", "share_of_atoms": 0.333, "formation_energy_eV_per_atom": -1.086, "structure_is_from": "the Materials Project"}, {"formula": "NiSb", "space_group": "P6_3/mmc", "share_of_atoms": 0.133, "formation_energy_eV_per_atom": -0.255, "structure_is_from": "the Materials Project"}, {"formula": "Ni", "share_of_atoms": 0.033}], "energy_above_that_mixture_meV_per_atom": 57}, "structure": {"cell": {"a": 4.591, "c": 10.117}, "sites": [["La", "2g", 0, 0.5, 0.2475], ["Ni", "1a", 0, 0, 0], ["Ni", "2g", 0, 0.5, 0.6125], ["Au", "1b", 0.5, 0.5, 0], ["Sb", "1c", 0.5, 0.5, 0.5], ["Sb", "1d", 0, 0, 0.5], ["Sb", "2g", 0, 0.5, 0.8599]], "relaxed_in": "r²SCAN", "before_relaxation": {"source": "a calculated one from the Alexandria database", "space_group": "P-4m2", "cell": {"a": 4.603, "c": 10.225}, "sites": [["La", "2g", 0, 0.5, 0.248], ["Ni", "1a", 0, 0, 0], ["Ni", "2g", 0, 0.5, 0.6142], ["Au", "1b", 0.5, 0.5, 0], ["Sb", "1c", 0.5, 0.5, 0.5], ["Sb", "1d", 0, 0, 0.5], ["Sb", "2g", 0, 0.5, 0.8595]]}}, "notes_on_the_results": {"notes": ["No lower state came from starting with parallel or opposed spins."]}, "run_times": {"relaxation_and_ground_state": ["The learned potential PET-OMat, first guess at the structure, which DFT may not use (10 atoms): 10 s on 4 vCPUs (AMD EPYC).", "r²SCAN single point, 10 runs: from 13 s (10 atoms, 144 k-points, light settings) to 79 s (20 atoms, 72 k-points, spin-polarised, light settings) on 4 vCPUs (AMD EPYC), summing to 5.2 min.", "r²SCAN single point (20 atoms, 72 k-points, spin-polarised, light settings): 38 s on 16 vCPUs (AMD EPYC).", "r²SCAN relaxation (10 atoms, 192 k-points, 5 steps): 14 s on 16 vCPUs (AMD EPYC).", "r²SCAN single point with band energies (10 atoms, 216 k-points, bands at 121 k-points): 18 s on 16 vCPUs (AMD EPYC).", "r²SCAN single point with density of states (10 atoms, 147 k-points, 1,176-point k-mesh for the density of states): 15 s on 16 vCPUs (AMD EPYC).", "r²SCAN+SOC single point with density of states (10 atoms, 147 k-points, 1,176-point k-mesh for the density of states): 44 s on 16 vCPUs (AMD EPYC).", "Together these used 56 vCPU-minutes."]}}